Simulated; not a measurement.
{"formula": "Ba2MgTe3O12", "space_group": "R-3m", "property": "refractive index and optical absorption", "method": {"name": "r²SCAN by independent particles, moved to HSE06's gap, without excitons, local fields, phonons or spin–orbit coupling", "program": "dft", "known_error": "In our tests on 54 crystals with direct gaps over 1.2 eV, it missed the refractive index measured below the gap by 3% on average, while Abbe numbers were about a quarter too high, and absorption near the edge was often only half the measured."}, "notes": ["If p, d or f levels of Te form a band edge, spin–orbit coupling mixes them, which can brighten a weak or forbidden transition, though not one that parity forbids, and can shrink the spread between polarisations.", "The onsets share the error of HSE06's gap. In our tests on 150 semiconductors to which it gave 1 to 4 eV, HSE06 missed the measured gap by 0.3 eV on average, and was up to about 1 eV too narrow in ionic ones.", "The remaining notes are on the crystal's structure and ground state.", "The gap in r²SCAN is typically 20 to 30% too narrow, by our tests."], "values": {"refractive_index_at_long_wavelengths": 1.85, "electronic_permittivity": 3.42, "refractive_index_at_589_nm": 1.88, "refractive_index_at_589_nm_by_polarisation": {"across c": 1.86, "along c": 1.92}, "birefringence_at_long_wavelengths": 0.058, "birefringence_at_589_nm": 0.062, "abbe_number": 35, "onset_of_direct_absorption_at_1_per_μm_eV": 4.34, "onset_above_band_gap_eV": 0.81, "onset_of_direct_absorption_at_10_per_μm_eV": 5.0, "direct_absorption_at_589_nm_per_μm": 0, "efficiency_of_an_ideal_solar_cell_0.5_μm_thick_by_direct_absorption_percent": 0.0}, "structure": {"cell": {"a": 7.28, "c": 17.138}, "sites": [["Ba", "6c", 0, 0, 0.3505], ["Mg", "3a", 0, 0, 0], ["Te", "9d", 0.5, 0, 0.5], ["O", "18h", 0.1307, 0.8693, 0.1916], ["O", "18h", 0.1389, 0.8611, 0.9392]], "relaxed_in": "r²SCAN", "starting_structure": "a calculated one from the Alexandria database"}, "ground_state": {"method": "r²SCAN", "program": "dft", "energy_above_hull_meV_per_atom": 55, "magnetic_order": "none"}, "notes_on_the_results": {"notes": ["Every transition is moved up by 1.08 eV, which makes the least direct gap 3.92 eV, as in HSE06. The band gap in HSE06 is 3.54 eV, and without phonons nothing is absorbed between the two.", "The transition across r²SCAN's least direct gap, at Γ, is forbidden or nearly so: its Kane energy 2|p|²/m is under 0.01 eV. The first transition at that point whose mean Kane energy is 1 eV or more lies 0.43 eV higher.", "Direct absorption that is under 1 per μm, but can still matter in a thick piece, begins at the least direct gap of 3.92 eV.", "Some polarisation reaches 1 per μm at 4.33 eV, and at 4.62 eV all of them do, a spread of 0.30 eV. By axis, it is first reached at 4.33 eV across c and 4.62 eV along c.", "Up to 11 eV, the mean ε₂, smoothed by 0.1 eV, has a peak of 4.6 at 10.6 eV."]}, "run_times": {"this_property": ["HSE06 single point with band energies (18 atoms, 50 k-points, bands at 3 k-points): 28 s on 16 vCPUs (AMD EPYC).", "r²SCAN single point with independent-particle optics (18 atoms, 4×4×4 k-mesh, 141 bands, k·p interpolation between the k-points): 41 s on 4 vCPUs (AMD EPYC).", "r²SCAN single point with independent-particle optics (18 atoms, 4×4×4 k-mesh, 1 k-point for the optics, 39 empty bands): 14 s on 4 vCPUs (AMD EPYC).", "Together these used 11 vCPU-minutes."]}}